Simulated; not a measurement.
{"material": "amorphous Ge₅S₄₈Te₄₇", "nominal_atomic_percent": {"Ge": 5.0, "S": 48.0, "Te": 47.0}, "how_its_cells_were_made": "A learned potential (a NEP) cooled 6 melts of about 100 atoms (starting temperature 1200 K) at 0.7 K/ps, under 0.3 GPa, and another, PET-MAD, annealed them. VASP, in r²SCAN+rVV10 without spin, then relaxed each glass's atoms and volume at 0 K. The melts were cooled under a load, which was chosen to bring six trial glasses near their measured densities. So fast a quench leaves more disorder than a real glass has, and the composition may really crystallise or unmix.", "cell": "Number 4 of 6. One cell's values scatter about the glass's.", "atoms_in_the_cell": {"Ge": 5, "S": 48, "Te": 47}, "structure": {"method": "A learned potential's quench, last relaxed in r²SCAN+rVV10 by our DFT code.", "cubic_cell_side_angstrom": 14.497, "positions_angstrom": {"Ge": [[7.34, 7.7, 12.33], [11.22, 10.57, 3.98], [7.87, 7.68, 1.25], [4.32, 6.55, 11.09], [13.83, 12.57, 4.38]], "S": [[0.21, 13.85, 2.75], [13.06, 1.68, 13.98], [11.59, 12.72, 4.49], [9.72, 10.53, 7.48], [5.53, 6.14, 9.27], [7.32, 6.59, 3.1], [5.24, 8.4, 12.02], [1.1, 2.55, 0.86], [12.21, 9.95, 2.06], [10.67, 9.61, 0.75], [11.17, 7.51, 8.63], [0.92, 6.48, 1.22], [10.14, 7.62, 1.0], [6.33, 12.72, 3.86], [5.97, 9.93, 8.93], [0.06, 13.36, 6.36], [2.74, 7.28, 0.52], [8.58, 8.89, 7.14], [12.69, 12.06, 13.39], [11.21, 3.28, 8.25], [8.4, 6.82, 10.59], [4.3, 4.81, 12.54], [13.81, 7.53, 0.52], [12.15, 13.13, 0.53], [3.59, 0.41, 7.88], [11.56, 14.05, 8.34], [11.09, 2.62, 4.17], [11.48, 0.47, 14.29], [12.25, 14.49, 10.18], [4.05, 11.37, 6.38], [2.28, 12.05, 9.82], [12.83, 2.01, 3.31], [6.83, 14.39, 12.26], [11.77, 9.19, 5.67], [0.07, 10.58, 3.92], [9.26, 12.59, 13.81], [12.02, 4.21, 9.89], [8.98, 10.47, 3.75], [10.4, 3.85, 0.84], [6.93, 9.66, 0.97], [7.28, 6.29, 14.08], [13.53, 7.08, 13.0], [8.63, 9.44, 12.87], [2.18, 6.89, 10.71], [1.95, 6.12, 5.08], [12.64, 10.07, 10.86], [8.41, 3.13, 6.27], [3.26, 10.24, 4.95]], "Te": [[0.53, 9.04, 7.81], [0.8, 12.01, 13.64], [0.16, 13.48, 9.73], [13.13, 6.3, 9.2], [1.69, 3.02, 11.13], [4.27, 14.48, 11.91], [5.17, 9.89, 2.81], [1.16, 0.36, 12.05], [6.98, 1.04, 0.03], [8.67, 5.53, 6.47], [12.6, 5.54, 5.6], [0.4, 4.34, 4.52], [13.8, 8.11, 4.95], [4.77, 13.87, 5.91], [5.8, 2.24, 9.89], [0.2, 2.43, 8.88], [7.87, 13.15, 1.25], [13.25, 3.51, 1.29], [2.27, 12.51, 2.83], [2.04, 6.26, 7.53], [13.09, 10.94, 8.75], [9.53, 0.88, 3.21], [7.68, 13.47, 8.78], [9.8, 2.23, 11.78], [9.64, 6.24, 4.07], [3.96, 14.25, 1.52], [2.13, 2.1, 6.9], [2.96, 3.77, 1.71], [1.38, 9.53, 12.73], [6.09, 2.71, 5.09], [8.88, 2.82, 9.21], [4.15, 4.33, 8.36], [3.52, 1.91, 3.7], [4.22, 7.33, 2.45], [12.97, 0.68, 6.63], [7.6, 2.72, 2.71], [10.4, 4.67, 13.17], [9.26, 11.44, 9.8], [3.99, 12.39, 13.78], [6.43, 3.76, 12.13], [7.47, 11.77, 12.42], [5.32, 12.2, 9.57], [6.31, 9.77, 6.55], [8.15, 12.18, 5.29], [2.31, 9.64, 10.05], [13.35, 4.69, 12.78], [10.41, 8.4, 10.8]]}}, "density": {"method": "The volume that VASP's r²SCAN+rVV10 gave after the learned potential's quench.", "known_error": "It was about 4% under the measured density in 32 chalcogenide glasses and films.", "g_per_cm3": 4.31}, "thermal_conductivity": {"method": "Calculated by the harmonic theory of Allen and Feldman, in r²SCAN+rVV10 without spin, by our plane-wave PAW DFT code. That relaxed the cell's atoms again at its volume, to 0.003 eV/Å, and found its force constants by perturbation theory, at 300 eV and Γ. They were interpolated to 4×4×4 wavevectors. The long-ranged forces of the Born charges are left out in this cell, where the filled and empty levels at that k-point, which may be a defect's, lie within 0.5 eV, and the levels there are smeared by 0.05 eV. A mode's diffusivity sums its couplings to the others by the heat flux, and we gave that sum's delta function a Gaussian's standard deviation of 0.39 meV, which is four spacings of the lower half of the modes. The modes have Bose–Einstein statistics, and the structure is frozen at every temperature. Anharmonicity, the long free paths of sound waves, any electrons' heat and a film's interfaces are left out.", "known_error": "It usually reads low, and it failed its check on changes. For about 35 chalcogenide glasses and films at room temperature, it gave a median of about 0.75 of the measured value, and 0.6 to 1.15 for eight in ten. Most bulk selenides read about 0.7, as did Ge₂Sb₂Te₅, the best-measured film, while one laboratory's films and two Te-rich glasses mostly read high. It followed the changes among bulk Ge–Ga–Se glasses, but among like tellurides it did worse than assuming none. Other temperatures are unchecked, and many such glasses soften or crystallise below 600 K.", "at_300_k_w_per_m_k": 0.154, "along_x_y_and_z_at_300_k_w_per_m_k": [0.171, 0.145, 0.146], "by_temperature_w_per_m_k": {"100 K": 0.141, "150 K": 0.149, "200 K": 0.152, "250 K": 0.153, "300 K": 0.154, "400 K": 0.155, "500 K": 0.155, "600 K": 0.156}}, "run_times": ["r²SCAN+rVV10 relaxation, perturbation theory and Allen–Feldman sums in our DFT code (100 atoms): 766 s on 16 vCPUs (AMD EPYC)."]}